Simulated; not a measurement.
{"property": "adsorption energy", "adsorbate": "Ir(MeCp)(chd)", "adsorbate_name": "(1,3-cyclohexadiene)(methylcyclopentadienyl)iridium", "adsorbate_formula": "C12H15Ir", "surface": "Ir(111), with a quarter layer of O in fcc hollows (2×2)", "definition": "The energy of the slab with one adsorbate, less those of the relaxed clean slab and the free adsorbate, so that a negative one means binding. It has no zero-point, thermal or spin–orbit term.", "method": "Plane-wave PAW DFT, with a dipole correction and Gaussian smearing of 0.2 eV, extrapolated to none. r²SCAN+rVV10 relaxed the slabs at a cutoff of 570 eV with a shifted 2×2 mesh, and their energies are single points with a shifted 3×3 mesh. rev-vdW-DF2 and vdW-DF2 each relaxed the lowest structure and its references again, with no search of its own (so a looser form may be lower in it) and with the slab scaled to its own lattice, at 510 eV (570 for vdW-DF2). The free adsorbate is in a box, at Γ with 0.01 eV of smearing, relaxed from a conformer that the learned potential OrbMol chose. The DFT code's cutoffs are the middle of a smooth edge, and its single points have its search for lower electronic states. The slab's runs have no spin.", "slab": "The slab was cut from the bulk crystal, with 4 atomic layers. The lowest 2 are held at the bulk's places. Its cell has 64 Ir and 4 O, and one adsorbate on one side, which is 0.98 per nm².", "search": "The learned potential PET-MAD with D3 and another learned potential proposed poses from 240 starts and 48 further moves. DFT took a few steps in 14 trials, and went on to relax 4. The search was for the whole molecule, and didn't look for its reactions, whose products may lie much lower. A further search with PET-MAD, from 80 more starts, let the molecule's ligands slip on its metal, and DFT's trials include its best whole poses. Starts were put in contact, so a barrier may lie between the gas and a structure here.", "known_errors": "This sort of face wasn't checked against measurements. On others r²SCAN+rVV10 mostly bound small adsorbates too strongly, with mean errors of 23% for atoms, radicals and CO on bare metals, 31% for other molecules there and 41% on bare conducting compounds. Against the RPA on its own structures, on Cu, Ru, Mo and TiN, r²SCAN+rVV10 bound molecules more strongly by 0.42 eV on average (44%, in 38 cases), and atoms and radicals by 0.45 eV (12%, in 17). rev-vdW-DF2 did so by 21% and 13%. In 70 random cases, two searches that were at least as thorough as this one differed by over 0.05 eV in five (by up to 1.2 eV, or about 50%), and in a sixth only one of them found a minimum with the molecule whole. So a lower structure is missed in a few per cent or more. In 25 cases, 1.3 to 2 times the area moved the energy by 0.02 eV on average (1%), and 0.19 at most. On ten metallic faces two more held layers moved CO's and O's energies by 0.06 eV on average (2%), and by 0.13 at most. ", "notes": ["A ligand has slipped or loosened, so that 5 of the molecule's 9 Ir–C bonds are still near a normal length."], "doubts": ["Some of these results are doubtful; see the notes after them."], "adsorption_energy_eV": {"r²SCAN+rVV10": -2.2, "rev-vdW-DF2": -1.86, "vdW-DF2": -1.16}, "agreement": "The 3 functionals agree on the sign. They span 1.04 eV, or 47% of r²SCAN+rVV10's value.", "in_r²SCAN+rVV10": {"geometry": {"about": "A bond here is a distance within 0.4 Å of the sum of two covalent radii, or 0.3 Å with H.", "binding": "Its Ir is bonded to 3 Ir and 1 O of the surface; 1 of its C is bonded to 1 Ir of the surface; 1 of its C is bonded to 1 O of the surface. Within the adsorbate 3 Ir–C bonds opened. Within the slab 2 Ir–O bonds opened.", "bonds_to_the_surface": {"adsorbate Ir (which had bonds to 9 C) to surface Ir (which had 1 O among its neighbours)": {"ang": [2.7, 2.73], "bond_index_ICOBI": [0.36, 0.29]}, "adsorbate C (which had bonds to 2 C, 1 H and 1 Ir) to surface Ir": {"ang": [2.15], "bond_index_ICOBI": [0.56]}, "adsorbate C (which had bonds to 3 C and 1 Ir) to surface O (which had bonds to 3 Ir)": {"ang": [1.45], "bond_index_ICOBI": [0.88]}, "adsorbate Ir (which had bonds to 9 C) to surface O (which had bonds to 3 Ir)": {"ang": [2.12], "bond_index_ICOBI": [0.38]}, "adsorbate Ir (which had bonds to 9 C) to surface Ir": {"ang": [3.1], "bond_index_ICOBI": [0.11]}}, "height_of_its_lowest_C_over_the_outermost_O_ang": 0.77, "its_most_changed_bonds_free_and_adsorbed_ang": {"Ir–C": [[2.27, 3.901], [2.268, 3.706], [2.195, 3.151], [2.205, 2.744]], "C–C": [[1.431, 1.55], [1.438, 1.528], [1.427, 1.357], [1.423, 1.457]], "C–H": [[1.079, 1.09], [1.078, 1.084], [1.09, 1.094], [1.079, 1.083]]}, "largest_move_in_the_slab_but_for_H_ang": {"O": 1.33}, "shortest_distance_to_its_periodic_images_ang": 3.38}, "parts_of_the_energy_eV": {"straining_the_slab": 2.39, "straining_the_adsorbate": 5.85, "between_its_periodic_images_without_the_slab": -0.05, "joining_the_two_in_those_shapes": -10.39}, "rVV10's_term_within_the_whole_eV": -1.29, "bader_charges_e": {"net_on_the_adsorbate's_atoms": 1.06, "at_its_closest_bonds_before_and_after": {"surface Ir (which had 1 O among its neighbours)": [0.23, -0.07], "adsorbate C (which had bonds to 2 C, 1 H and 1 Ir)": [-0.1, -0.12], "adsorbate C (which had bonds to 3 C and 1 Ir)": [-0.09, 0.48], "surface O (which had bonds to 3 Ir)": [-0.83, -0.98]}}, "dipole_of_the_free_adsorbate_debye": 1.01, "work_function_clean_and_covered_eV": [5.76, 3.96], "d_band_centre_of_the_clean_site_from_the_fermi_level_eV": {"Ir": -2.51}, "other_relaxed_structures": [{"binding": "1 of its C is bonded to 1 Ir of the surface. Within the adsorbate 1 Ir–H bond formed.", "closest_bonds": ["adsorbate C (which had bonds to 2 C, 1 H and 1 Ir) to surface Ir, 2.11 Å"], "energy_from_the_same_zero_eV": -1.56}, {"binding": "1 of its H is bonded to 1 Ir of the surface.", "closest_bonds": ["adsorbate H (which had bonds to 1 C) to surface Ir, 1.93 Å"], "energy_from_the_same_zero_eV": -1.31}], "structure": {"about": "In Å, from the slab's nearest atom, with z along the outward normal.", "cell_ang": [[10.844, 0.0, 0.0], [-5.422, 9.391, 0.0], [0.0, 0.0, 32.0]], "adsorbate": ["Ir -1.84 -1.01 0.30", "C -1.50 0.70 1.60", "C -0.23 1.14 0.87", "C 1.00 1.30 1.74", "C -0.62 2.49 0.21", "C -1.87 2.85 0.86", "C -2.41 1.82 1.56", "H -1.31 0.29 2.59", "H 1.86 1.57 1.11", "H 0.84 2.09 2.47", "H 1.22 0.37 2.26", "H 0.17 3.23 0.33", "H -2.30 3.84 0.79", "H -3.36 1.87 2.08", "C -3.40 -1.13 2.95", "C -2.05 -1.76 3.34", "C -1.29 -2.20 2.11", "C -1.99 -2.98 1.15", "C -3.31 -2.51 0.84", "C -3.66 -1.27 1.47", "H -4.23 -1.61 3.48", "H -3.43 -0.08 3.24", "H -1.45 -1.08 3.95", "H -2.21 -2.65 3.97", "H -0.23 -2.40 2.22", "H -1.55 -3.81 0.61", "H -3.97 -3.03 0.15", "H -4.54 -0.77 1.08"], "nearest_atoms_of_the_slab": ["O 0.00 0.00 0.00", "O -3.68 4.23 -0.79", "Ir -0.92 2.58 -1.92", "O 1.77 4.20 -0.73", "Ir -3.60 -2.05 -2.02", "O -6.36 -0.53 -0.72", "Ir -2.33 0.28 -2.02", "Ir -0.95 -2.09 -2.04", "Ir -5.05 -4.39 -2.00", "Ir -2.26 -4.43 -2.03", "Ir 1.81 2.59 -2.01", "Ir -2.24 5.01 -1.99", "Ir 0.42 0.26 -2.01", "Ir 0.34 -4.38 -1.99", "Ir -4.98 0.30 -1.98", "Ir -6.36 -2.12 -1.98", "Ir -3.65 2.56 -1.98", "Ir 3.10 0.29 -1.98"]}}, "as_the_other_functionals_relaxed_it": {"rev-vdW-DF2": {"lattice_longer_by_percent": 0.6, "bond_from_its_Ir_to_Ir_ang": 2.71}, "vdW-DF2": {"lattice_longer_by_percent": 4.0, "binding": "Its Ir is bonded to 2 Ir and 1 O of the surface; 1 of its C is bonded to 1 O of the surface; 1 of its C is bonded to 1 Ir of the surface. Within the adsorbate 5 Ir–C bonds opened. Within the slab 2 Ir–O bonds opened.", "bond_from_its_Ir_to_Ir_ang": 2.69}}, "orbital_levels_from_the_vacuum_eV": {"about": "An empty level within 1.2 eV of the vacuum is left out.", "r²SCAN+rVV10": {"free_adsorbate": {"highest_filled": -4.77}}}, "notes_on_the_results": {"doubts": ["It counts as whole, but has 4 Ir–C bonds stretched by over 18%, and so has gone part of the way to a reaction."]}, "runs_below": "They are those on the slab with its adsorbate, and any that ran out of memory. The references' had like inputs, and are left out with their warnings. The first steps were stopped after six on purpose, which the DFT code can call a failure.", "run_times": ["run in the DFT code that needed more memory: 67 s on 8 vCPUs (AMD EPYC).", "relaxations with a learned potential, and not DFT (96 atoms): 59 s on one shared H100.", "search for poses with the learned potential PET-MAD-S 1.6.0 and D3, 2 runs (96 atoms): 1,439 to 1,649 s each on 16 vCPUs (AMD EPYC).", "r²SCAN+rVV10 first steps from several poses in the DFT code, 4 runs (96 atoms): 867 to 2,441 s each on 8 vCPUs (AMD EPYC, Intel Xeon).", "r²SCAN+rVV10 relaxation, 5 runs (96 atoms): 287 to 3,309 s each on 8 vCPUs (AMD EPYC, Intel Xeon).", "r²SCAN+rVV10 single point, 3 runs (96 atoms): 292 to 508 s each on 16 vCPUs (AMD EPYC).", "rev-vdW-DF2 relaxation (96 atoms): 789 s on 8 vCPUs (Intel Xeon).", "rev-vdW-DF2 single point (96 atoms): 51 s on 16 vCPUs (AMD EPYC).", "vdW-DF2 relaxation (96 atoms): 3,128 s on 8 vCPUs (Intel Xeon).", "vdW-DF2 single point (96 atoms): 140 s on 16 vCPUs (AMD EPYC)."]}